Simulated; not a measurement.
{"formula": "LiTl2GaI4", "space_group": "P2/m", "property": "relaxed structure and formation energy", "method": {"name": "r²SCAN+rVV10", "program": "our DFT code"}, "notes": ["A learned potential took the relaxation's first steps, and DFT finished it. No distortion of lower symmetry was looked for, except any that an order of spins or orbitals brings, so the crystal may be unstable against one.", "The values with spin–orbit coupling rest on a further run, with no atom moved. All the others leave it out. In our tests on six compounds, our DFT code and VASP differed by 0.01 eV per atom on average in the coupling's effect on the formation energy.", "The hull is built from a list of measured and predicted phases of these elements, in the same method. Most of those were relaxed by a learned potential and then loosely by DFT, which in a few left the potential's cell as it was.", "Without spin–orbit coupling, which lowers free atoms of Tl, Pb, Bi and Po, the cohesive energy is too high.", "A label such as Tl1 counts that element's sites, in the structure's order.", "The formation energy is relative to bcc Li, hcp Tl, α-Ga and solid I₂.", "Our list of phases has no other structure of this formula, so none was compared.", "Without spin–orbit coupling, the gap in r²SCAN+rVV10 of a halide of Tl or Pb is typically about 10% too narrow.", "With spin–orbit coupling a gap in r²SCAN+rVV10 is usually too narrow, so it needn't be nearer the real one than the gap without."], "values": {"formation_energy_eV_per_atom": -0.741, "energy_above_hull_meV_per_atom": 73, "cohesive_energy_eV_per_atom": 2.64, "band_gap_eV": 1.63, "gap_is_direct": false, "least_direct_gap_eV": 1.7, "density_g_per_cm3": 5.72, "volume_Å3_per_atom": 36.07, "magnetic_order": "none", "formation_energy_with_spin_orbit_eV_per_atom": -0.694, "band_gap_with_spin_orbit_eV": 1.42, "least_direct_gap_with_spin_orbit_eV": 1.5, "dimensions_of_bonding": 3, "is_polar": false, "nearest_neighbours_Å": {"Li–I": 3.09, "Ga–I": 3.22, "Tl–I": 3.41}, "neighbours": {"Li": "6 I (2 at 3.09 and 4 at 3.11 Å) [LiI₆ octahedron, angles 85 to 95°]", "Tl1": "6 I at 3.41 Å [TlI₆ octahedron, angles 81 to 99°]", "Tl2": "6 I (4 at 3.51 and 2 at 3.52 Å) [TlI₆ octahedron, angles 81 to 99°]", "Ga": "6 I at 3.22 Å [GaI₆ octahedron, angles 84 to 96°]", "I1": "1 Li at 3.09 Å, 2 Ga at 3.22 Å and 3 Tl (2 at 3.41 and 1 at 3.52 Å)", "I2": "2 Li at 3.11 Å, 1 Ga at 3.22 Å and 3 Tl (1 at 3.41 and 2 at 3.51 Å)"}, "lowest_mixture_of_other_formulas": [{"formula": "TlI", "space_group": "Cmcm", "share_of_atoms": 0.375, "formation_energy_eV_per_atom": -0.724, "structure_is_from": "the Materials Project"}, {"formula": "TlGaI3", "space_group": "P2_1/c", "share_of_atoms": 0.312, "formation_energy_eV_per_atom": -0.645, "structure_is_from": "Alexandria"}, {"formula": "LiI", "space_group": "Fm-3m", "share_of_atoms": 0.25, "formation_energy_eV_per_atom": -1.365, "structure_is_from": "the Materials Project"}, {"formula": "Ga", "share_of_atoms": 0.062}], "energy_above_that_mixture_meV_per_atom": 73}, "structure": {"cell": {"a": 7.992, "b": 4.583, "c": 8.3, "beta": 108.37}, "sites": [["Li", "1a", 0, 0, 0], ["Tl", "1f", 0, 0.5, 0.5], ["Tl", "1g", 0.5, 0, 0.5], ["Ga", "1e", 0.5, 0.5, 0], ["I", "2m", 0.247, 0, 0.7793], ["I", "2n", 0.2274, 0.5, 0.2149]], "relaxed_in": "r²SCAN+rVV10", "before_relaxation": {"source": "a calculated one from the Alexandria database", "space_group": "P2/m", "cell": {"a": 8.171, "b": 4.698, "c": 8.371, "beta": 108.65}, "sites": [["Li", "1a", 0, 0, 0], ["Tl", "1f", 0, 0.5, 0.5], ["Tl", "1g", 0.5, 0, 0.5], ["Ga", "1e", 0.5, 0.5, 0], ["I", "2m", 0.2456, 0, 0.7804], ["I", "2n", 0.2266, 0.5, 0.2145]]}}, "notes_on_the_results": {"notes": ["Through its 6 I, Li shares edges with 2 Li, 6 Tl and 4 Ga, and corners with 6 Tl. Through its 6 I, Tl1 shares edges with 4 Li, 6 Tl and 2 Ga, and corners with 6 Ga. Through its 6 I, Tl2 shares edges with 2 Li, 6 Tl and 4 Ga, and corners with 6 Li. Through its 6 I, Ga shares edges with 4 Li, 6 Tl and 2 Ga, and corners with 6 Tl.", "No moments survive from a start with parallel spins.", "The band gap is indirect, from Γ to the zone-boundary point k = (0.5, 0.5, −0.5). The least direct gap lies at Γ. Here k is in the reciprocal axes of the conventional cell."], "on_the_method": {"known_error": "On compounds with a large volume per atom in our tests, it missed measured formation enthalpies by 0.06 eV per atom and volumes by 1.7% on average. Its competing phases and elements may have used any of our builds. Put on one zero, their energies agreed within 0.13 meV per atom in nine of ten, but about one magnetic run in fifty ended in another state."}}, "run_times": {"relaxation_and_ground_state": ["The learned potential PET-MAD, first guess at the structure, which DFT may not use (8 atoms): 9 s on 4 vCPUs (Intel Xeon).", "Our DFT code, r²SCAN+rVV10 single point, 2 runs (8 atoms): 7 s (24 k-points) and 13 s (32 k-points, spin-polarised) on 4 vCPUs (Intel Xeon).", "Our DFT code, r²SCAN+rVV10 relaxation (8 atoms, 32 k-points, 5 steps): 14 s on 4 vCPUs (Intel Xeon).", "Our DFT code, r²SCAN+rVV10 relaxation (8 atoms, 140 k-points, 4 steps): 17 s on 16 vCPUs (Intel Xeon).", "Our DFT code, r²SCAN+rVV10 single point with band energies (8 atoms, 32 k-points, bands at 96 k-points): 15 s on 16 vCPUs (Intel Xeon).", "Our DFT code, r²SCAN+rVV10 single point with band energies (8 atoms, 32 k-points, bands at 22 k-points): 11 s on 4 vCPUs (Intel Xeon).", "Our DFT code, r²SCAN+rVV10+SOC single point with band energies, 2 runs (8 atoms, 24 k-points): 9 s (with a search for the band edges over many further k-points) and 11 s (bands at 12 k-points) on 16 vCPUs (Intel Xeon).", "Together these used 17 vCPU-minutes."]}}